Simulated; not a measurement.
{"formula": "V2Ir3Pt", "space_group": "Cmmm", "property": "Bader charges", "method": {"name": "r²SCAN, with Bader's analysis of the density", "program": "our DFT code", "known_error": "In our tests on over 100 crystals, our DFT code's and VASP's mean charges of an element differed by 0.01 e in the median, and by about 0.3 e at most, in perchlorates, where our DFT code's match a calculation with all the electrons."}, "notes": ["Sites are numbered by element in the order of the structure's list, and are given only where an element's atoms differ by 0.05 e or more.", "A Bader charge is not an oxidation state: in a salt it's usually smaller, and in an alloy it also counts how the atoms share the space.", "Our own script averages the atoms' charges, and gives any maximum of the density on a bond between two like atoms of a non-metal or metalloid to those atoms.", "Electrons between the atoms, as in an electride, count as an atom's unless the density has a maximum there.", "The values leave out spin–orbit coupling.", "The remaining notes are on the crystal's structure and ground state.", "r²SCAN can give a metal moments that are too large, or that the real one lacks, and can choose the wrong order."], "values": {"mean_charges_e": {"V": 1.31, "Ir": -0.68, "Pt": -0.56}, "charges_of_unlike_sites_e": {"Ir1": -0.48, "Ir2": -0.78}, "mean_basin_volumes_Å3": {"V": 8.9, "Ir": 16.7, "Pt": 15.9}}, "structure": {"cell": {"a": 3.865, "b": 11.608, "c": 3.741}, "sites": [["V", "4i", 0, 0.3344, 0], ["Ir", "2c", 0.5, 0, 0.5], ["Ir", "4j", 0, 0.1688, 0.5], ["Pt", "2a", 0, 0, 0]], "relaxed_in": "r²SCAN", "starting_structure": "a calculated one from the Alexandria database"}, "ground_state": {"method": "r²SCAN", "program": "our DFT code", "energy_above_hull_meV_per_atom": 75, "magnetic_order": "ferromagnetic"}, "run_times": {"this_property": ["Our DFT code, r²SCAN single point with Bader charges (6 atoms, 1,080 k-points, spin-polarised): 2.4 min on 4 vCPUs (Intel Xeon)."]}}